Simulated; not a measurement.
{"formula": "TiCrGaC", "space_group": "P-6m2", "property": "magnetic ordering temperature, exchange couplings and magnons", "method": {"name": "r²SCAN linear response, with a classical Monte Carlo", "program": "The DFT code and UppASD 6.0.2"}, "notes": ["The spins are turned slightly, with all the electrons free to relax, and the energy is mapped on E = −Σ J e·e over pairs of unit vectors, so a positive J favours parallel spins.", "The Curie–Weiss temperature is much rougher than an ordering temperature, and can have the wrong sign where couplings compete.", "A coupling's neighbours are the number of such pairs that an atom of its first site has, on average.", "The remaining notes are on the crystal's structure and ground state.", "r²SCAN puts the magnetic metals Cr, Fe and Co too low in energy beside many of their compounds, so one that has been made can seem unstable, most of all where that element is among its competing phases.", "r²SCAN can give a metal moments that are too large, or that the real one lacks, and can choose the wrong order."], "caution": "Some of these results are doubtful; see the notes after them.", "structure": {"cell": {"a": 3.008, "c": 12.914}, "sites": [["Ti", "2g", 0, 0, 0.3303], ["Cr", "2h", "1/3", "2/3", 0.1617], ["Ga", "1a", 0, 0, 0], ["Ga", "1d", "1/3", "2/3", 0.5], ["C", "2i", "2/3", "1/3", 0.2378]], "relaxed_in": "r²SCAN", "starting_structure": "a calculated one from the Open Quantum Materials Database"}, "values": {"curie_temperature_K": 358, "mean_field_temperature_K": 663, "curie_weiss_temperature_K": 663, "model_keeps_the_order": true, "magnon_bandwidth_meV": 401, "mean_spins_with_what_they_induce_μB": {"Cr": 1.72}, "chief_couplings": [{"pair": "Cr–Cr", "distance_Å": 3.01, "neighbours": 6, "J_meV": 22.5}, {"pair": "Cr–Cr", "distance_Å": 4.18, "neighbours": 1, "J_meV": 72.8}, {"pair": "Cr–Cr", "distance_Å": 5.15, "neighbours": 6, "J_meV": -5.6}, {"pair": "Cr–Cr", "distance_Å": 5.21, "neighbours": 6, "J_meV": -2.6}, {"pair": "Cr–Cr", "distance_Å": 6.02, "neighbours": 6, "J_meV": 1.8}, {"pair": "Cr–Cr", "distance_Å": 7.96, "neighbours": 12, "J_meV": -1.8}, {"pair": "Cr–Cr", "distance_Å": 10.17, "neighbours": 6, "J_meV": 0.16}]}, "ground_state": {"method": "r²SCAN", "program": "dft", "energy_above_hull_meV_per_atom": 73, "magnetic_order": "ferromagnetic", "kind_of_order_is_decided_in_this_method": false}, "notes_on_the_results": {"notes": ["In this calculation it is a metal. The moment on Ti (0.18 μB) counts as induced, and not as a spin. Induced moments are by Hirshfeld's partitioning.", "All of one atom's couplings add up to: Cr +171 meV. The model fades them out between 12 and 24 Å, and each sum is of the faded ones, though the chief couplings are given whole.", "In the model this order is stable against every small turn, so no spiral, canting or other order lies lower.", "In one direction its order has next to no stiffness, since its layers or chains are hardly coupled or since couplings cancel, and a lone layer or chain of such spins never quite orders. So the Monte Carlo's figure is only an estimate: the temperature at which the order spreads across the finite sample that was simulated, or across one of its layers. Whether and where the real crystal orders would depend on its anisotropy and on quantum fluctuations, which are left out. Couplings that oppose this order cancel 38% of those that favour it. The Monte Carlo's figure is sensitive to errors in that share.", "The magnons are from linear spin-wave theory without anisotropy, and the stiffness D of ħω = Dq² is 189 meV Å², the geometric mean of three principal values that run from 34 to 450. That is an exchange stiffness A of 2.6 pJ/m. But the long waves depend too much on distant couplings for that to be given as a value. The higher magnons would be broadened by the electrons' spin flips.", "The response is on a k-mesh of 1,024 points, with a smearing of 0.1 eV.", "A metal's distant couplings converge slowly. In our test on 142 metals of up to 16 atoms, by the force theorem, a k-mesh 1.5 times as fine, with the couplings faded out by 36 Å, changed the mean-field temperature by a median 1%. It changed those stiffnesses and magnon speeds that we would give as values by a median 3%, and one in ten by over 14%, and it reversed the order's stability against small turns in 9 of the metals.", "The remaining notes are on the crystal's structure and ground state.", "The magnetic order is undecided, since the lowest states are too close to rank with confidence."]}, "run_times": {"this_property": ["r²SCAN single point (8 atoms, 243 k-points, spin-polarised, light settings): 11 s on 4 vCPUs (Intel Xeon).", "r²SCAN single point with exchange couplings (8 atoms, 1,024 k-points, spin-polarised): 5.7 min on 8 vCPUs (Intel Xeon).", "UppASD, classical Heisenberg Monte Carlo temperature scan with the model's ground state and spin waves (2 spins and 1,140 couplings per cell, supercells of some thousands of spins): 6.2 min on 4 vCPUs (AMD EPYC).", "Together these used 71 vCPU-minutes."]}}